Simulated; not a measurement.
{"formula": "Hf3Ir2AuAl3", "space_group": "P-62m", "property": "optical response and colour of a metal", "method": {"name": "r²SCAN", "program": "dft", "known_error": "In our tests on 21 metals, its reflectance near 633 nm missed the measured one by 4 percentage points in the median, but by 19 to 28 in copper, TiN and AuAl₂, and in an earlier test by 38 in VN."}, "notes": ["The spectrum is that of independent particles, without local fields or spin–orbit coupling. The free electrons' damping isn't calculated, but taken as 0.1 eV. The transitions between bands are smeared by 0.1 eV, and their lifetimes, which would smooth peaks and dips, are left out.", "A reflectance is a flat surface's at normal incidence, and the colour is that of its mirror reflection in daylight. They and ε are means over polarisations. The film is free-standing and has that mean ε, and the sunlight is AM1.5G. The sphere is far smaller than the wavelength, and a value for a range is a mean over photon energy. The dip is the lowest clear local minimum from 390 to 750 nm, and its place is only rough.", "The lowest plasmon is taken as the first energy at which ε₁ rises through zero with an ε₂ under 2, or under 5 if that zero is sharp. The strongest peak of energy loss can lie far higher. Over 8 eV ε₁ often grazes zero, so the plasmon can be many eV wide, and another zero could have counted. Its energy hasn't been tested against measurement."], "caution": "Some of these results are doubtful; see the notes after them.", "values": {"unscreened_plasma_energy_of_free_electrons_eV": 3.4, "least_unscreened_plasma_energy_over_polarisations_eV": 0.7, "polarisation_of_plasmon_and_onset": "along c", "lowest_plasmon_eV": 17.42, "interband_onset_eV": null, "reflectance_percent": {"450 nm": 53, "550 nm": 51, "633 nm": 57, "650 nm": 57}, "permittivity_at_633_nm": {"ε1": 2.5, "ε2": 28}, "dip_in_reflectance": {"wavelength_nm": 520, "reflectance_percent": 50}, "interband_ε2": {"0.5 eV": 3.5, "0.75 eV": 10, "1 eV": 17, "1.25 eV": 33, "1.5 eV": 34, "2 eV": 27, "3 eV": 16, "5 eV": 10}, "colour_CIELAB": {"L*": 77, "a*": 5, "b*": 0, "C*": 5}, "sunlight_absorbed_by_an_opaque_piece_percent": 44, "daylight_through_a_10_nm_film_percent": 21, "width_of_hyperbolic_range_eV": 0.6, "absorption_of_a_small_sphere_in_water_um2_per_um3": {"400 to 700 nm": 12, "700 to 1350 nm": 3.7}, "mean_interband_ε2_from_800_to_2500_nm": 20}, "structure": {"cell": {"a": 7.272, "c": 3.409}, "sites": [["Hf", "3f", 0.3996, 0, 0], ["Ir", "2d", "1/3", "2/3", 0.5], ["Au", "1a", 0, 0, 0], ["Al", "3g", 0.7266, 0, 0.5]], "relaxed_in": "r²SCAN", "starting_structure": "a calculated one from the Open Quantum Materials Database"}, "ground_state": {"method": "r²SCAN", "program": "dft", "energy_above_hull_meV_per_atom": 38, "magnetic_order": "none"}, "notes_on_the_results": {"notes": ["The free electrons' plasma energy is 3.40 eV (0.7 across c and 5.8 along c). The plasmon is given for light polarised along c, where the crystal conducts best. That polarisation's ε₁ first rises through zero at 1.02 eV, but with an ε₂ of 14 that is too damped to count as a plasmon. The lowest zero that is sharp, or has little loss, is the plasmon at 17.42 eV.", "Up to 8 eV, the mean ε₂ of the transitions between bands has a local peak of 37 at 1.6 eV. For light polarised along c, the ε₂ of the transitions between bands is already over 1 at 0.3 eV, the lowest energy that is looked at, so no onset is given. A clear window, in which it stays under 1 just above the plasmon, is looked for only where the plasmon lies under 5 eV.", "At 633 nm, depending on the polarisation, it reflects 60% across c and 52% along c, a contrast of 8 points.", "The absorption of a small sphere of it in water has no strong, clear peak between 0.5 and 5 eV, but rises to 53 μm² per μm³ by 5 eV. The sphere's plasmon needs ε₁ near −3.5 and a small ε₂.", "From 0.3 eV, the lowest energy that is looked at, to 0.90 eV the crystal is hyperbolic: ε₁ is negative for one polarisation and positive for another, and in both larger in size than ε₂. The loss matters least at 0.50 eV, where ε is 37 + 3.9i across c and −104 + 29i along c. Its upper end is set by the negative ε₁, and just beyond it ε is −12 + 12i along c.", "Its free electrons move almost only along one direction. Such a metal often opens a gap by a Peierls distortion, which needs a larger cell or less symmetry than the relaxation allows."]}, "run_times": {"this_property": ["r²SCAN single point with independent-particle optics (9 atoms, 468 k-points, 144 bands, k·p interpolation between the k-points): 1.9 min on 4 vCPUs (AMD EPYC)."]}}